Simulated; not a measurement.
{"formula": "Rb2Sr2US6", "space_group": "C2/m", "property": "Bader charges", "method": {"name": "r²SCAN+rVV10, with Bader's analysis of the density", "program": "our DFT code", "known_error": "In our tests on over 100 crystals, our DFT code's and VASP's mean charges of an element differed by 0.01 e in the median, and by about 0.3 e at most, in perchlorates, where our DFT code's match a calculation with all the electrons."}, "notes": ["A Bader charge is not an oxidation state: in a salt it's usually smaller, and in an alloy it also counts how the atoms share the space.", "Our own script averages the atoms' charges, and gives any maximum of the density on a bond between two like atoms of a non-metal or metalloid to those atoms.", "The values leave out spin–orbit coupling.", "The remaining notes are on the crystal's structure and ground state.", "The gap in r²SCAN+rVV10 is typically 20 to 30% too narrow, by our tests.", "With spin–orbit coupling a gap in r²SCAN+rVV10 is usually too narrow, so it needn't be nearer the real one than the gap without."], "structure": {"cell": {"a": 7.329, "b": 12.372, "c": 8.024, "beta": 108.38}, "sites": [["Rb", "4g", 0, 0.1773, 0], ["Sr", "4h", 0, 0.3358, 0.5], ["U", "2c", 0, 0, 0.5], ["S", "4i", 0.2194, 0, 0.3061], ["S", "8j", 0.2127, 0.1474, 0.6931]], "relaxed_in": "r²SCAN+rVV10", "starting_structure": "a calculated one from the Alexandria database"}, "values": {"mean_charges_e": {"Rb": 0.82, "Sr": 1.52, "U": 2.22, "S": -1.15}, "mean_basin_volumes_Å3": {"Rb": 29.1, "Sr": 19.1, "U": 17.4, "S": 35.6}}, "ground_state": {"method": "r²SCAN+rVV10", "program": "our DFT code", "energy_above_hull_meV_per_atom": 51, "magnetic_order": "none"}, "notes_on_the_results": {"notes": ["The basins leave out 5% of the cell, where the density is under 0.001 electrons per bohr³."]}, "run_times": {"this_property": ["Our DFT code, r²SCAN+rVV10 single point with Bader charges (11 atoms, 108 k-points): 29 s on 16 vCPUs (Intel Xeon)."]}}